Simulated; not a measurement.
{"material": "amorphous Ga₁₂Se₇₄Te₁₄", "nominal_atomic_percent": {"Ga": 12.0, "Se": 74.0, "Te": 14.0}, "how_its_cells_were_made": "A learned potential (a NEP) cooled 6 melts of about 100 atoms (starting temperature 1200 K) at 0.7 K/ps, under 0.3 GPa, and another, PET-MAD, annealed them. VASP, in r²SCAN+rVV10 without spin, then relaxed each glass's atoms and volume at 0 K. The melts were cooled under a load, which was chosen to bring six trial glasses near their measured densities. So fast a quench leaves more disorder than a real glass has, and the composition may really crystallise or unmix.", "cell": "Number 3 of 6. One cell's values scatter about the glass's.", "atoms_in_the_cell": {"Ga": 12, "Se": 74, "Te": 14}, "structure": {"method": "A learned potential's quench, last relaxed in r²SCAN+rVV10 by our DFT code.", "cubic_cell_side_angstrom": 14.502, "positions_angstrom": {"Ga": [[8.58, 12.93, 10.83], [9.28, 0.74, 13.53], [14.48, 11.47, 8.73], [12.52, 14.37, 3.97], [7.92, 3.84, 14.17], [2.24, 13.19, 10.85], [12.26, 12.07, 6.63], [5.81, 13.88, 12.03], [0.75, 13.14, 6.14], [5.3, 11.06, 10.96], [3.77, 11.64, 7.94], [8.29, 9.24, 10.98]], "Se": [[9.79, 8.47, 8.2], [11.77, 13.98, 1.68], [3.85, 6.89, 4.05], [0.88, 8.87, 3.66], [4.56, 13.82, 3.19], [13.82, 1.8, 3.33], [10.06, 12.73, 6.03], [5.53, 4.47, 11.48], [9.08, 0.98, 1.53], [7.36, 8.7, 5.07], [9.56, 7.68, 12.3], [3.91, 12.42, 12.54], [12.65, 10.14, 7.94], [1.6, 0.35, 0.73], [8.94, 9.85, 3.82], [8.28, 13.31, 2.76], [2.44, 6.65, 13.26], [2.77, 6.33, 10.97], [6.39, 13.07, 9.82], [10.28, 6.19, 8.24], [9.86, 11.03, 10.21], [6.62, 1.78, 6.98], [4.19, 8.34, 13.31], [13.62, 12.28, 4.52], [6.86, 7.45, 1.47], [1.19, 2.15, 6.76], [6.54, 6.34, 10.33], [11.4, 10.89, 12.14], [13.11, 8.9, 3.52], [3.73, 4.48, 8.0], [4.29, 9.75, 9.33], [13.33, 3.21, 8.91], [6.7, 10.05, 12.54], [0.07, 5.72, 1.74], [2.01, 0.51, 5.37], [0.48, 4.48, 10.0], [12.89, 3.24, 14.14], [9.2, 5.48, 4.64], [2.74, 12.42, 3.36], [11.57, 14.5, 13.06], [1.7, 12.58, 1.17], [14.12, 9.08, 0.12], [13.86, 5.38, 14.02], [9.44, 0.3, 9.6], [11.49, 3.22, 10.39], [1.66, 10.99, 6.89], [1.55, 9.37, 1.33], [11.69, 8.59, 11.89], [13.13, 11.21, 14.41], [0.6, 11.49, 11.01], [3.86, 2.35, 9.02], [3.88, 3.29, 0.75], [8.72, 2.63, 12.3], [10.87, 0.42, 5.62], [7.47, 8.78, 8.72], [5.53, 12.07, 6.35], [3.19, 13.8, 8.8], [1.48, 8.07, 9.91], [9.54, 5.25, 0.74], [7.04, 2.22, 1.35], [0.88, 0.7, 11.37], [4.74, 8.5, 1.06], [9.46, 3.07, 4.76], [2.59, 3.47, 2.65], [1.02, 5.69, 6.16], [7.3, 2.27, 4.67], [5.0, 1.56, 12.49], [7.55, 3.45, 8.21], [6.22, 5.43, 13.52], [11.04, 5.96, 6.0], [13.97, 7.33, 6.77], [4.01, 3.16, 4.49], [7.94, 13.24, 13.16], [13.68, 13.68, 7.92]], "Te": [[8.49, 9.39, 1.24], [4.16, 0.72, 0.31], [6.26, 12.28, 1.85], [13.53, 3.06, 5.47], [13.7, 7.09, 9.31], [3.09, 7.31, 6.44], [12.43, 6.39, 2.91], [2.28, 2.76, 11.14], [11.71, 0.66, 10.61], [6.07, 5.65, 7.92], [5.67, 5.09, 4.27], [11.2, 11.52, 1.6], [5.13, 9.97, 5.01], [11.2, 3.55, 1.55]]}}, "density": {"method": "The volume that VASP's r²SCAN+rVV10 gave after the learned potential's quench.", "known_error": "It was about 4% under the measured density in 32 chalcogenide glasses and films.", "g_per_cm3": 4.61}, "thermal_conductivity": {"method": "Calculated by the harmonic theory of Allen and Feldman, in r²SCAN+rVV10 without spin, by our plane-wave PAW DFT code. That relaxed the cell's atoms again at its volume, to 0.003 eV/Å, and found its force constants by perturbation theory, at 420 eV and Γ. They were interpolated to 4×4×4 wavevectors, with the long-ranged forces of the Born charges. A mode's diffusivity sums its couplings to the others by the heat flux, and we gave that sum's delta function a Gaussian's standard deviation of 0.35 meV, which is four spacings of the lower half of the modes. The modes have Bose–Einstein statistics, and the structure is frozen at every temperature. Anharmonicity, the long free paths of sound waves, any electrons' heat and a film's interfaces are left out.", "known_error": "It usually reads low, and it failed its check on changes. For about 35 chalcogenide glasses and films at room temperature, it gave a median of about 0.75 of the measured value, and 0.6 to 1.15 for eight in ten. Most bulk selenides read about 0.7, as did Ge₂Sb₂Te₅, the best-measured film, while one laboratory's films and two Te-rich glasses mostly read high. It followed the changes among bulk Ge–Ga–Se glasses, but among like tellurides it did worse than assuming none. Other temperatures are unchecked, and many such glasses soften or crystallise below 600 K.", "at_300_k_w_per_m_k": 0.136, "along_x_y_and_z_at_300_k_w_per_m_k": [0.154, 0.139, 0.115], "by_temperature_w_per_m_k": {"100 K": 0.126, "150 K": 0.132, "200 K": 0.134, "250 K": 0.136, "300 K": 0.136, "400 K": 0.137, "500 K": 0.137, "600 K": 0.138}}, "dielectric_response": {"method": "Perturbation theory in r²SCAN+rVV10 by our DFT code, on one shifted k-point, with the ions' part from the harmonic modes at Γ. One soft mode can dominate that part in a cell.", "known_error": "These weren't checked against measurements, and defect levels in a quenched cell's gap can inflate them. In 99 chalcogenide cells the electronic constant was a median 6% above that of a method in VASP, and the static one 9%. In this cell, the program warned that the k-points may be too few for this response.", "electronic_dielectric_constant": 8.9, "static_dielectric_constant": 14.6, "mean_born_charges_e": {"Ga": 2.43, "Se": -0.57, "Te": 0.91}}, "run_times": ["r²SCAN+rVV10 relaxation, perturbation theory with a field and Allen–Feldman sums in our DFT code (100 atoms): 4,251 s on 16 vCPUs (AMD EPYC)."]}